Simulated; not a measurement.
{"formula": "Y10Al4Ge11", "space_group": "C2/m", "property": "relaxed structure and formation energy", "method": {"name": "r²SCAN", "program": "dft", "known_error": "On alloys and other crystals with few anions or none in our tests, it missed measured formation enthalpies by 0.05 eV per atom and volumes by 1.5% on average. Its competing phases and elements may have used any of our builds. Put on one zero, their energies agreed within 0.13 meV per atom in nine of ten, but about one magnetic run in fifty ended in another state."}, "notes": ["A learned potential took the relaxation's first steps, and DFT finished it. No distortion of lower symmetry was looked for, except any that an order of spins or orbitals brings, so the crystal may be unstable against one.", "The hull is built from a list of measured and predicted phases of these elements, in the same method. Most of those were relaxed by a learned potential and then loosely by DFT, which in a few left the potential's cell as it was.", "In our tests the cohesive energies of 22 transition metals missed by 0.4 eV per atom on average, and a compound carries its elements' errors in proportion.", "The states at the Fermi level are averaged over about 0.1 eV.", "A label such as Y1 counts that element's sites, in the structure's order.", "The formation energy is relative to hcp Y (ferromagnetic in r²SCAN, unlike the real metal; the moments lower that metal by about 40 meV per Y atom), fcc Al and diamond Ge.", "Our list of phases has no other structure of this formula, so none was compared."], "structure": {"cell": {"a": 10.571, "b": 4.085, "c": 25.057, "beta": 98.52}, "sites": [["Y", "4i", 0.0921, 0, 0.1441], ["Y", "4i", 0.1293, 0, 0.4579], ["Y", "4i", 0.26, 0, 0.7411], ["Y", "4i", 0.3481, 0, 0.0565], ["Y", "4i", 0.4811, 0, 0.3432], ["Al", "4i", 0.1945, 0, 0.5995], ["Al", "4i", 0.4159, 0, 0.2025], ["Ge", "2a", 0, 0, 0], ["Ge", "4i", 0.0278, 0, 0.2584], ["Ge", "4i", 0.1916, 0, 0.8545], ["Ge", "4i", 0.1952, 0, 0.3443], ["Ge", "4i", 0.3638, 0, 0.9386], ["Ge", "4i", 0.4155, 0, 0.4569]], "relaxed_in": "r²SCAN", "before_relaxation": {"source": "a guess, made by putting other elements into another crystal's structure, and relaxing or resizing it with learned potentials", "space_group": "C2/m", "cell": {"a": 10.521, "b": 4.101, "c": 24.992, "beta": 98.84}, "sites": [["Y", "4i", 0.1057, 0, 0.1466], ["Y", "4i", 0.128, 0, 0.4589], ["Y", "4i", 0.2542, 0, 0.7388], ["Y", "4i", 0.3546, 0, 0.0572], ["Y", "4i", 0.4903, 0, 0.3438], ["Al", "4i", 0.1913, 0, 0.5988], ["Al", "4i", 0.4243, 0, 0.2037], ["Ge", "2a", 0, 0, 0], ["Ge", "4i", 0.0339, 0, 0.2597], ["Ge", "4i", 0.1818, 0, 0.8536], ["Ge", "4i", 0.2016, 0, 0.3455], ["Ge", "4i", 0.3564, 0, 0.9374], ["Ge", "4i", 0.4165, 0, 0.457]]}}, "values": {"formation_energy_eV_per_atom": -0.818, "energy_above_hull_meV_per_atom": 10, "cohesive_energy_eV_per_atom": 4.75, "band_gap_eV": 0.0, "states_at_fermi_level_per_eV_per_atom": 0.44, "unenhanced_sommerfeld_coefficient_mJ_per_K2_per_mol_of_atoms": 1.04, "density_g_per_cm3": 5.57, "volume_Å3_per_atom": 21.4, "magnetic_order": "none", "dimensions_of_bonding": 3, "is_polar": false, "nearest_neighbours_Å": {"Ge–Ge": 2.57, "Al–Ge": 2.65, "Y–Ge": 2.98}, "neighbours": {"Y1": "7 Ge (6 at 3.00 to 3.06 and 1 at 3.60 Å), 3 Al (2 at 3.25 and 1 at 3.52 Å) and 5 Y (2 at 3.68, 1 at 3.73 and 2 at 3.74 Å)", "Y2, Y3 and Y5": "6 Ge at 3.03 to 3.05 Å, 4 Al at 3.22 to 3.52 Å and 5 Y at 3.68 to 3.70 Å", "Y4": "8 Ge at 2.98 to 3.10 Å, 1 Al at 3.62 Å and 5 Y (1 at 3.73, 2 at 3.74 and 2 at 3.84 Å) [1 more Ge at 3.74 Å]", "Al1 and Al2": "4 Ge at 2.65 Å and 8 Y at 3.22 to 3.62 Å", "Ge1": "4 Ge at 2.82 Å and 6 Y (4 at 3.07 and 2 at 3.60 Å) [2 more Y at 3.74 Å]", "Ge2, Ge3, Ge4 and Ge6": "1 Ge at 2.57 to 2.59 Å, 2 Al at 2.65 Å and 6 Y at 3.00 to 3.10 Å", "Ge5": "3 Ge (1 at 2.57 and 2 at 2.82 Å) and 6 Y at 2.98 to 3.05 Å"}, "lowest_mixture_of_other_formulas": [{"formula": "YGe", "space_group": "Cmcm", "share_of_atoms": 0.4, "formation_energy_eV_per_atom": -0.977, "structure_is_from": "the Materials Project"}, {"formula": "Y3Al2Ge4", "space_group": "C2/m", "share_of_atoms": 0.36, "formation_energy_eV_per_atom": -0.73, "structure_is_from": "Alexandria"}, {"formula": "YAlGe", "space_group": "Cmcm", "share_of_atoms": 0.24, "formation_energy_eV_per_atom": -0.724, "structure_is_from": "the Materials Project"}], "energy_above_that_mixture_meV_per_atom": 10}, "notes_on_the_results": {"notes": ["No lower state came from starting with parallel or opposed spins."]}, "run_times": {"relaxation_and_ground_state": ["The learned potential PET-MAD, first guess at the structure, which DFT may not use (25 atoms): 11 s on 4 vCPUs (AMD EPYC).", "r²SCAN single point, 15 runs: from 13 s (25 atoms, 80 k-points, light settings) to 74 s (50 atoms, 60 k-points, spin-polarised, light settings) on 16 vCPUs, summing to 6.8 min.", "r²SCAN relaxation (25 atoms, 80 k-points, 6 steps): 27 s on 16 vCPUs (AMD EPYC).", "r²SCAN single point with band energies (25 atoms, 96 k-points, bands at 155 k-points): 58 s on 16 vCPUs (AMD EPYC).", "Together these used 2.2 vCPU-hours."]}}